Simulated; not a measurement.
{"formula": "BaMg2P2", "space_group": "P-3m1", "property": "point defect", "of": {"defect": "interstitial P"}, "method": {"name": "HSE06 supercell at one k-point, with the atoms held where r²SCAN+rVV10 left them after a search in PBEsol, and corrected for its size", "program": "VASP 6.6.1, with our DFT code for the band gap and the permittivities, and pydefect 0.10.1 for the correction", "known_error": "This sort of defect wasn't checked systematically, but donors' levels deeper than 0.1 eV were 0.3 eV from measured ones on average, and anion vacancies' 0.5 eV."}, "notes": ["Charges from +3 to −3 were calculated, in a supercell of 50 atoms whose images lie 10.7 Å apart. There, at one mean-value k-point, away from Γ, VASP relaxed 24 defect structures with PBEsol, and then, with r²SCAN+rVV10, the best at each charge that the defect held. A relaxation stops, often at its first step in the second functional, once it is predicted to gain under 4 meV more in the first or 8 meV in the second, and that gain is counted. One that runs out of steps may have up to 50 meV left. The size correction (after Kumagai and Oba) uses a static permittivity of 13.3 to 15.6 by axis.", "Only its likeliest places were calculated, so a lower one may have been missed. Only the nearest neighbours are listed, so longer bonds may be left out.", "The remaining notes are on the crystal's structure and ground state.", "The gap in r²SCAN+rVV10 is typically 20 to 30% too narrow, by our tests."], "values": {"host_band_gap_eV": 1.79, "stable_charges": [3, 1, -1], "further_charges_may_be_stable": true, "transition_levels": [{"charges": "+3/+1", "above_valence_band_eV": 0.52, "below_conduction_band_eV": 1.27}, {"charges": "+1/-1", "above_valence_band_eV": 1.14, "below_conduction_band_eV": 0.64}]}, "structure": {"cell": {"a": 4.354, "c": 7.581}, "sites": [["Ba", "1a", 0, 0, 0], ["Mg", "2d", "1/3", "2/3", 0.3772], ["P", "2d", "1/3", "2/3", 0.7231]], "relaxed_in": "r²SCAN+rVV10", "starting_structure": "a calculated one from the Materials Project"}, "ground_state": {"method": "r²SCAN+rVV10", "program": "our DFT code", "energy_above_hull_meV_per_atom": 0, "magnetic_order": "none"}, "notes_on_the_results": {"notes": ["VASP then ran HSE06 on five of the defect's structures and on the perfect cell, with the atoms held. Those are the states that were stable in r²SCAN or might become so, and the hybrid hasn't tested any other charge. The valence-band top is the perfect cell's highest level, moved by r²SCAN's step from its k-point to the true top, and the gap of 1.8 eV is HSE06's by our DFT code.", "As the Fermi level rises through the gap, the defect's charge goes from +3 to +1, then −1. (+3/+1) lies 0.52 eV above the valence-band top and 1.27 eV below the conduction-band bottom. It takes more than one electron at once, but there the charge +2 lies 0.07 eV higher, so near that a negative U isn't shown. (+1/−1) lies 1.14 eV above the valence-band top and 0.64 eV below the conduction-band bottom. It takes more than one electron at once (negative U), and there the charge 0 lies 0.13 eV higher.", "Counting from the valence-band top, the study from r²SCAN+rVV10's energies, in the same gap, has (+3/+1) at 0.48 eV; (+1/−1) at 1.11 eV.", "At a charge of −1, it has 1 P at 2.13 Å and 2 Mg at 2.39 to 2.46 Å, and one P atom has moved 0.8 Å away from it. At a charge of +1, it has 2 P at 2.28 to 2.30 Å and 1 Mg at 2.50 Å. At a charge of +3, it has 3 P at 2.28 to 2.32 Å and 2 Mg at 2.78 Å.", "The search stops at a charge of +3, though the defect has more electrons to lose. So a level may be missing where the Fermi level is low. Not every starting structure settled in the search for a distortion that traps an electron at a charge of +1, so a lower state at a charge of 0 may have been missed."]}, "run_times": {"this_property": ["Our DFT code, r²SCAN single point, 2 runs (5 atoms): 5 s (81 k-points) and 7 s (375 k-points) on 4 vCPUs (AMD EPYC).", "Our DFT code, r²SCAN single point with band energies, 4 runs (5 atoms): from 4 s (81 k-points, bands at 12 k-points) to 7 s (81 k-points, bands at 68 k-points) on 4 vCPUs (AMD EPYC), summing to 23 s.", "Our DFT code, HSE06 single point (5 atoms, 144 k-points): 18 s on 16 vCPUs (AMD EPYC).", "Our DFT code, r²SCAN DFPT Γ-point phonons, permittivity and Born charges with their ground state (5 atoms, 144 k-points, further k-points of its own for the field's response): 20 s on 16 vCPUs (AMD EPYC).", "pydefect, finite-size charge corrections, 39 runs: 2 to 3 s each on 4 vCPUs, summing to 86 s.", "Its runs, timed or not, include those on the perfect crystal, and the semilocal search for the defect's structures."]}}